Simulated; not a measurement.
{"formula": "YAgTeSe", "space_group": "Cmm2", "property": "refractive index and optical absorption", "method": {"name": "r²SCAN+rVV10 by independent particles, moved to HSE06's gap, without excitons, local fields, phonons or spin–orbit coupling", "program": "dft", "known_error": "In our tests on 54 crystals with direct gaps over 1.2 eV, it missed the refractive index measured below the gap by 3% on average, while Abbe numbers were about a quarter too high, and absorption near the edge was often only half the measured."}, "notes": ["If p, d or f levels of Te form a band edge, spin–orbit coupling mixes them, which can brighten a weak or forbidden transition, though not one that parity forbids, and can shrink the spread between polarisations.", "The onsets share the error of HSE06's gap. In our tests on 80 compounds of Cu or Ag, HSE06 missed the measured gap by 0.35 eV on average, and was usually too narrow.", "The remaining notes are on the crystal's structure and ground state.", "r²SCAN+rVV10 puts Cu's and Ag's filled d levels too high, so such a compound's gap is typically 0.6 to 1.1 eV too narrow, and can close."], "caution": "Some of these results are doubtful; see the notes after them.", "values": {"refractive_index_at_long_wavelengths": 2.95, "electronic_permittivity": 8.7, "refractive_index_at_589_nm": 3.49, "refractive_index_at_589_nm_by_polarisation": {"along a": 3.4, "along b": 3.5, "along c": 3.58}, "birefringence_at_long_wavelengths": 0.078, "birefringence_at_589_nm": 0.18, "abbe_number": null, "onset_of_direct_absorption_at_1_per_μm_eV": 1.9, "onset_above_band_gap_eV": 0.55, "onset_of_direct_absorption_at_10_per_μm_eV": 2.56, "direct_absorption_at_589_nm_per_μm": 3.4, "efficiency_of_an_ideal_solar_cell_0.5_μm_thick_by_direct_absorption_percent": 16.9}, "structure": {"cell": {"a": 9.398, "b": 10.317, "c": 4.388}, "sites": [["Ag", "4c", 0.25, 0.25, 0], ["Y", "2a", 0, 0, 0.1556], ["Y", "2b", 0, 0.5, 0.7437], ["Te", "4e", 0, 0.2069, 0.6622], ["Se", "4d", 0.3002, 0, 0.2307]], "relaxed_in": "r²SCAN+rVV10", "starting_structure": "a calculated one from the Open Quantum Materials Database"}, "ground_state": {"method": "r²SCAN+rVV10", "program": "dft", "energy_above_hull_meV_per_atom": 48, "magnetic_order": "none"}, "notes_on_the_results": {"notes": ["Every transition is moved up by 0.41 eV, which makes the least direct gap 1.35 eV, as in HSE06. That is also its band gap.", "The transition across r²SCAN+rVV10's least direct gap, at Γ, is forbidden or nearly so: its Kane energy 2|p|²/m is under 0.01 eV. The first transition at that point whose mean Kane energy is 1 eV or more lies 0.59 eV higher.", "Direct absorption that is under 1 per μm, but can still matter in a thick piece, begins at the least direct gap of 1.35 eV.", "Some polarisation reaches 1 per μm at 1.87 eV, and at 2.15 eV all of them do, a spread of 0.27 eV. By axis, it is first reached at 2.02 eV along a, 2.15 eV along b and 1.87 eV along c.", "Up to 8 eV, the mean ε₂, smoothed by 0.1 eV, has a peak of 11 at 3.9 eV.", "Light of 589 nm lies above the direct gap, so the index there is the real part of a complex one, which we haven't tested and which can change fast with the wavelength. The mean index rises by 0.6657 from 656 to 486 nm, for an Abbe number of 3.7, which doesn't count, since the crystal absorbs at or near those wavelengths.", "Sunlight (AM1.5G) offers 34.6 mA/cm² above the band gap of 1.35 eV, of which a film 500 nm thick on a mirror, with no reflection at its front, absorbs 17.7. With only the radiative loss of a perfect absorber with that gap, a film's efficiency would be 16.9%."]}, "run_times": {"this_property": ["HSE06 single point with band energies (8 atoms, 90 k-points, bands at 6 k-points): 31 s on 16 vCPUs (AMD EPYC).", "HSE06 single point (8 atoms, 90 k-points): 23 s on 16 vCPUs (AMD EPYC).", "r²SCAN+rVV10 single point with independent-particle optics (8 atoms, 168 k-points, 84-point k-mesh for the optics, 111 bands, k·p interpolation between the k-points): 67 s on 4 vCPUs (AMD EPYC).", "r²SCAN+rVV10 single point with independent-particle optics (8 atoms, 168 k-points, 1 k-point for the optics, 23 empty bands): 42 s on 4 vCPUs (AMD EPYC).", "Together these used 22 vCPU-minutes."]}}